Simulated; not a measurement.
{"material": "P6/mmm VB₂(10-12) on Fm-3m TiN(100)", "family": "joints between two conductors", "design": {"substrate": "TiN", "film": "VB2", "fit": 1}, "method": "One abrupt interface between two stoichiometric slabs in vacuum, at 0 K, with the film strained to the substrate. Indices are on the axes of each space group's standard setting. Each crystal was relaxed beforehand in r²SCAN+rVV10 in VASP. The learned potential PET-MAD ranked its faces and endings, and with D3 chose the arrangement, and but for magnetic metals and some other magnets set the film's thinning and inner displacements and each slab's far face, which DFT holds as they are. r²SCAN+rVV10 in our DFT code (PAW, 480 eV, dipole correction) relaxed up to 6 Å on each side of the interface, and the same atoms of each slab alone, for up to three pairs of endings. The values are those of the pair with the highest work of separation less the cost of its two cuts, which is the potential's less what the bare slabs gain in DFT.", "check_against_measurements": {"summary": "The works were compared with published values for 30 pairs. The 6 pairs of solid elements, whose values rest on estimated surface energies, were 0.27 J/m² off (root mean square), but the 24 of a metal on a carbide, nitride or boride, mostly measured as liquid drops and then raised by 28% (the median by which the solid metals' calculated surface energies exceed their liquids' measured surface tensions), were 1.3 J/m² too high on average, and their differences hardly beat predicting none (1.15 against 1.26 J/m²). The work functions of 41 faces, nearly all of elements, were 0.31 eV off, and 0.11 eV too low on average. Works between other compounds, and the distance, are unchecked. About a fifth of the library was added after this comparison: most of its magnets, ordered alloys and semimetals, every crystal of over 24 atoms, and those with Pr, Nd or a noble gas.", "properties": {"work of separation": {"bar": "missed, with an error in a change of 1.18 J/m², against a bar of 0.45 and 1.44 for predicting no change", "least_change_taken_as_resolved": "1.45 J/m²"}, "contact potential": {"bar": "missed, with an error in a change of 0.41 eV, against a bar of 0.30 and 0.82 for predicting no change", "least_change_taken_as_resolved": "0.45 eV"}}}, "warnings": ["Nothing tests how far the two crystals would react in time, or whether this interface could be grown. Other faces, endings or oxygen contents can give very different values."], "substrate": {"formula": "TiN", "space_group": "Fm-3m", "lattice_lengths_A": [4.233, 4.233, 4.233], "face": "(100)", "cells_in_the_ending": 1, "outer_planes_before_relaxing": "TiN, TiN at 2.1 Å", "on_the_relaxed_bare_face": "each element's outermost atom lies at a depth of 0.0 Å for N and 0.2 Å for Ti", "bare_work_function_eV": 2.81}, "film": {"formula": "VB2", "space_group": "P6/mmm", "lattice_lengths_A": [2.986, 2.986, 3.008], "face": "(10-12)", "cells_in_the_ending": 1, "outer_planes_before_relaxing": "V, B at 0.4 Å, B at 0.9 Å, V at 1.3 Å", "on_the_relaxed_bare_face": "each element's outermost atom lies at a depth of 0.0 Å for V and 0.3 Å for B", "note": "The lattice lengths are the unstrained crystal's, and the bare levels the strained film's.", "bare_work_function_eV": 3.85}, "fit": "1 cell of VB₂(10-12) on 2 of TiN(100), with [1-210] along [011], in 17.9 Å² and 48 atoms; the film is strained by +0.2% and +0.1% in the plane and +0.1% along its normal", "values": {"work_of_separation_J_per_m2": 3.49, "shortest_distance_across_A": 1.97, "contact_potential_eV": 1.05}, "standard_errors": {}, "definitions": {"work_of_separation_J_per_m2": "The energy to part the interface into two relaxed slabs, with the film still strained.", "shortest_distance_across_A": "The shortest distance between an atom of the substrate and one of the film.", "contact_potential_eV": "The film's work function less the substrate's, on the bare faces that join."}, "search": ["the learned potential PET-MAD, with D3's dispersion, relaxed 32 placings of 2 pairs of endings, and has a work of separation of 3.71 J/m² for this one", "TiN ends, before relaxing and in one cell of its face, in TiN, TiN at 2.1 Å", "VB₂ ends, before relaxing and in one cell of its face, in V, B at 0.4 Å, B at 0.9 Å, V at 1.3 Å"], "other_endings": [], "bonding": "shortest distance across 1.97 Å (V–N, the film's atom first); contacts within 1.17 times their covalent radii and 0.7 Å of both atoms' shortest: V–N 5.6 per nm² at 1.97 Å, B–Ti 16.7 per nm² at 2.43–2.64 Å, V–Ti 5.6 per nm² at 3.34 Å", "structure": {"cell_A": [[2.993, 0.0, 0.0], [0.0, 5.986, 0.0], [0.0, 0.0, 35.84]], "symbols": "Ti N Ti N Ti N Ti N Ti N Ti N Ti N Ti N Ti N Ti N Ti N Ti N B B V B B V B B V B B V B B V B B V B B V B B V", "substrate_atoms": 24, "positions_from_the_learned_potential_A": [[1.5, 1.49, 7.01], [0.0, 5.99, 6.83], [2.99, 5.98, 9.02], [1.5, 1.49, 8.99], [1.49, 1.5, 11.1], [2.99, 5.98, 11.12], [2.99, 0.0, 13.23], [1.5, 1.5, 13.2], [1.5, 1.5, 15.31], [2.99, 5.98, 15.34], [2.99, 0.08, 17.43], [1.49, 1.5, 17.32], [1.5, 4.49, 7.01], [0.0, 2.99, 6.83], [2.99, 2.99, 9.02], [1.5, 4.49, 8.99], [1.49, 4.49, 11.1], [2.99, 2.99, 11.12], [2.99, 2.99, 13.22], [1.5, 4.48, 13.23], [1.49, 4.49, 15.38], [2.99, 3.0, 15.37], [2.99, 2.92, 17.65], [1.5, 4.5, 17.42], [1.5, 1.02, 29.01], [0.0, 0.2, 28.79], [2.99, 2.31, 28.21], [2.99, 4.64, 28.04], [1.5, 3.91, 27.58], [1.5, 0.16, 26.97], [1.5, 2.44, 26.57], [2.99, 1.68, 26.14], [0.0, 3.93, 25.72], [0.0, 0.18, 25.28], [1.5, 5.42, 24.86], [1.5, 1.69, 24.43], [1.5, 3.94, 24.0], [0.0, 3.2, 23.57], [0.0, 5.45, 23.14], [0.0, 1.72, 22.69], [1.5, 0.98, 22.26], [1.5, 3.22, 21.87], [1.5, 5.48, 21.38], [0.0, 4.73, 20.97], [2.99, 1.0, 20.59], [2.99, 3.18, 20.05], [1.5, 2.45, 19.72], [1.5, 4.63, 19.37]], "relaxed_positions_A": [[1.5, 1.49, 7.01], [0.0, 5.99, 6.83], [2.99, 5.98, 9.02], [1.5, 1.49, 8.99], [1.49, 1.5, 11.1], [2.99, 5.98, 11.12], [2.99, 0.0, 13.24], [1.49, 1.51, 13.2], [1.49, 1.51, 15.3], [2.99, 5.99, 15.35], [2.99, 0.08, 17.41], [1.5, 1.51, 17.33], [1.5, 4.49, 7.01], [0.0, 2.99, 6.83], [2.99, 2.99, 9.02], [1.5, 4.49, 8.99], [1.49, 4.49, 11.1], [2.99, 2.99, 11.12], [2.99, 2.99, 13.21], [1.49, 4.49, 13.23], [1.49, 4.49, 15.39], [2.99, 3.01, 15.37], [2.99, 2.95, 17.62], [1.5, 4.53, 17.44], [1.5, 0.99, 29.05], [-0.0, 0.17, 28.84], [2.99, 2.28, 28.25], [2.99, 4.61, 28.09], [1.49, 3.88, 27.62], [1.5, 0.13, 27.02], [1.49, 2.41, 26.62], [2.99, 1.65, 26.18], [-0.0, 3.9, 25.76], [-0.0, 0.15, 25.33], [1.5, 5.39, 24.9], [1.5, 1.66, 24.47], [1.5, 3.9, 24.04], [-0.0, 3.16, 23.61], [-0.0, 5.41, 23.18], [-0.0, 1.67, 22.74], [1.5, 0.93, 22.3], [1.5, 3.18, 21.89], [1.5, 5.44, 21.42], [-0.0, 4.68, 20.99], [2.99, 0.96, 20.63], [2.99, 3.12, 20.05], [1.5, 2.39, 19.73], [1.5, 4.58, 19.4]], "largest_force_eV_per_A": 0.06}, "run_times": ["structure search with the learned potential PET-MAD and D3 (48 atoms): 83 s on 16 vCPUs (AMD EPYC).", "r²SCAN+rVV10 relaxation of a slab in our DFT code, 3 runs (24 to 48 atoms): 18 to 111 s each on 16 vCPUs (AMD EPYC).", "r²SCAN+rVV10 single point of a slab in our DFT code, 3 runs (24 to 48 atoms): 16 to 67 s each on 16 vCPUs (AMD EPYC)."]}